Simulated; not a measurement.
{"formula": "C6H12N2O8S2", "space_group": "P-1", "property": "refractive index and optical absorption", "method": {"name": "r²SCAN+rVV10 by independent particles, moved to HSE06's gap, without excitons, local fields, phonons or spin–orbit coupling", "program": "dft", "known_error": "In our tests on three crystals of molecules or rare-gas atoms the refractive index was 6 to 9% too high, partly because their relaxed cells are denser than the measured ones."}, "notes": ["Local fields, which are strong in a molecule or a molecular ion, would lower the index most along its bonds, and can halve the birefringence, though they hardly changed a carbonate's.", "The onsets rest on HSE06's gap, which is too narrow in such crystals, and leave out excitons, which lower a real edge and so take back much of that error, or reverse it. In our two tests, that gap lay 0.3 and 0.4 eV above the measured edge of absorption.", "Coordinates of k are in the reciprocal axes of the conventional cell.", "The remaining notes are on the crystal's structure and ground state.", "In a crystal of molecules, the gap in r²SCAN+rVV10 was typically 35 to 45% narrower than by G₀W₀ in our tests."], "structure": {"cell": {"a": 7.103, "b": 8.805, "c": 10.236, "alpha": 64.92, "beta": 86.34, "gamma": 76.13}, "sites": [["C", "2i", 0.2185, 0.153, 0.3046], ["C", "2i", 0.2174, 0.0087, 0.2825], ["C", "2i", 0.2458, 0.1437, 0.4407], ["C", "2i", 0.2436, 0.8519, 0.4026], ["C", "2i", 0.2719, 0.9846, 0.5586], ["C", "2i", 0.2706, 0.8372, 0.5406], ["H", "2i", 0.1026, 0.3249, 0.1018], ["H", "2i", 0.0932, 0.7163, 0.3461], ["H", "2i", 0.1314, 0.4179, 0.2086], ["H", "2i", 0.1957, 0.0178, 0.1754], ["H", "2i", 0.1962, 1.0152, 0.906], ["H", "2i", 0.248, 0.2581, 0.4552], ["H", "2i", 0.2712, 0.5879, 0.474], ["H", "2i", 0.2958, 0.9747, 0.6653], ["H", "2i", 0.2907, 0.7133, 0.6331], ["H", "2i", 0.3273, 0.3337, 0.1361], ["H", "2i", 0.322, 0.6856, 0.3018], ["H", "2i", 0.4074, 0.3596, 0.8623], ["O", "2i", 0.0247, 0.4977, 0.6747], ["O", "2i", 0.1082, 0.6861, 0.9853], ["O", "2i", 0.1429, 0.1911, 0.7572], ["O", "2i", 0.2282, 0.916, 0.0033], ["O", "2i", 0.2704, 0.3395, 0.8717], ["O", "2i", 0.3543, 0.3842, 0.6263], ["O", "2i", 0.3826, 0.623, 0.143], ["O", "2i", 0.416, 0.7442, 0.8825], ["N", "2i", 0.1936, 0.3187, 0.1794], ["N", "2i", 0.2327, 0.7012, 0.3809], ["S", "2i", 0.1957, 0.3547, 0.7254], ["S", "2i", 0.2848, 0.7342, 0.999]], "relaxed_in": "r²SCAN+rVV10", "starting_structure": "a measured one from the Crystallography Open Database"}, "values": {"refractive_index_at_long_wavelengths": 1.64, "electronic_permittivity": 2.7, "refractive_index_at_589_nm": 1.67, "refractive_index_at_589_nm_by_polarisation": {"at 18° from a": 1.56, "at 23° from b": 1.71, "at 49° from c": 1.72}, "birefringence_at_long_wavelengths": 0.145, "birefringence_at_589_nm": 0.162, "abbe_number": 39, "onset_of_direct_absorption_at_1_per_μm_eV": 5.54, "onset_above_band_gap_eV": 0.07, "onset_of_direct_absorption_at_10_per_μm_eV": 5.74, "direct_absorption_at_589_nm_per_μm": 0, "efficiency_of_an_ideal_solar_cell_0.5_μm_thick_by_direct_absorption_percent": 0.0}, "ground_state": {"method": "r²SCAN+rVV10", "program": "dft", "energy_above_hull_meV_per_atom": 134, "magnetic_order": "none"}, "notes_on_the_results": {"notes": ["Every transition is moved up by 0.80 eV, which makes the least direct gap 5.47 eV, as in HSE06. That is also its band gap.", "The transition across r²SCAN+rVV10's least direct gap, at the zone-boundary point k = (0.5, 0.5, 0.5), is forbidden or nearly so: its Kane energy 2|p|²/m is under 0.01 eV. The first transition at that point whose mean Kane energy is 1 eV or more lies 0.35 eV higher.", "Some polarisation reaches 1 per μm at 5.51 eV, and at 5.87 eV all of them do, a spread of 0.36 eV. The first polarisation lies at 40° from c and the last at 27° from a, 80° apart.", "Up to 12 eV, the mean ε₂, smoothed by 0.1 eV, has peaks of 5.3 at 6.2 eV and 2.6 at 10.5 eV."]}, "run_times": {"this_property": ["HSE06 single point with band energies (60 atoms, 12 k-points, bands at 6 k-points): 32 s on 16 vCPUs (AMD EPYC).", "r²SCAN+rVV10 single point with independent-particle optics (60 atoms, 36 k-points, 246 bands, k·p interpolation between the k-points): 33 s on 16 vCPUs (AMD EPYC).", "r²SCAN+rVV10 single point with independent-particle optics (60 atoms, 36 k-points, 1 k-point for the optics, 96 empty bands): 29 s on 16 vCPUs (AMD EPYC).", "Together these used 25 vCPU-minutes."]}}